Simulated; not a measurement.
{"step": "Si–H → bare Si + H in a nearby bond, in a cell of charge −1", "site": "a dangling bond on Si, backed by two O and one Si", "place": "1.4 Å into the amorphous SiO₂ from interface 1, Si(110) under SiO₂", "stack": "SiO₂ on Si(110)", "series": ["H that leaves one passivated site, to end in a nearby bond (at H123, a dangling bond on Si, backed by two O and one Si) in a stack of SiO₂ on Si(110), by the charge", "X–H → bare X + H in a nearby bond, in a cell of charge −1 (X is the site's own atom), at the dangling bond that H123 leaves in a stack of SiO₂ on Si(110), and in stacks of the same bonding, by the channel's share of Ge"], "model": "The clean cell has 231 atoms and is 10.9 × 11.5 Å in the plane. It repeats 19 Å of Si and 12 Å of amorphous SiO₂, with no vacuum. In the plane the Si has r²SCAN's lattice constant (a = 5.444 Å). The film is one small, fully bonded network of about 2.3 g/cm³, which stands in for the glass. The channel's atoms with one, two and three bonds to O number 10, 1 and 0 at interface 1, and 10, 0 and 0 at interface 2. The cell is one of 48 networks that were annealed by switching bonds under a model of springs, with six H atoms on chosen sorts of site. The learned potential PET-MAD relaxed the lowest, and r²SCAN chose among eight for a low energy, a clean gap, a small field in the channel and a usual density. The cell was aged until 47 anneals and pushes with PET-MAD proposed nothing that r²SCAN put 0.01 eV lower. r²SCAN then relaxed its atoms and its period. A real interface has many local structures, and this is only one.", "method": "Plane-wave PAW DFT in our DFT code, with waves that fade out about a cutoff of 510 eV and end at 561, the one k-point (¼, ¼, ¼) and 0.01 eV of Gaussian smearing. A model of springs sketched routes for this step, with its possible partners and the sides from which they meet. PET-MAD and another learned potential followed those, and proposed 3 routes. The meta-GGA r²SCAN took a single point at each one's top, and relaxed the ends of the lowest 1, with all atoms free in a fixed lattice. It ran a climbing-image nudged elastic band of five inner images on 1 of them. The screened hybrid HSE06 then relaxed that route's ends and band again. The values in the double range-separated hybrid HISS are single points on HSE06's structures. A charge's periodic images are removed by this study's own solution of Komsa and Pasquarello's model for layered dielectrics. A band edge is the bulk's in the same functional, lined up by the potential in its layer. Every functional's start, top and end were solved with a search for lower electronic states. This is one step at one site of one model, and another mechanism can be lower. The energies have no vibrations, tunnelling or temperature.", "known_errors": "Against 10 measured activation energies of H₂'s reaction with dangling bonds and of the H's loss, with zero-point terms, HSE06 was 0.35 eV off on average (16% of their size). That missed our marks, but beat predicting no change between like cases. The others' mean misses were: HISS 0.36 eV (17%), r²SCAN 0.39 eV (18%). At the Si and Ge of a channel, its barriers counted from H₂ in the gas were on average 0.33 eV too low (21%), and its energies to free an H atom 0.48 eV too high (18%). Some of the measured barriers count from H₂ dissolved in the oxide, which could move that first error by 0.1 eV (6%) either way. Those are all in Si, SiGe, SiC or SiO₂, and no other material's, passivant's or step's energy was checked. This stack's HSE06 barrier for holes from Si into amorphous SiO₂, as a mean over its interfaces, is 0.91 eV (20%) under the median of 4 laboratories' measurements. This stack's HSE06 barrier for electrons from the valence edge of Si into amorphous SiO₂, as a mean over its interfaces, is 0.33 eV (8%) under the median of 2 laboratories' measurements. In 162 cases drawn at random, a wider search from another seed found a top over 0.1 eV lower in r²SCAN for 11, by up to 1.05 eV (65% of its barrier). In 124 cases, VASP's r²SCAN barrier on the same structures differed by 0.01 eV on average (0.9%).", "notes": ["In HSE06 and r²SCAN H232 ends on Si113 alone, and not midway in a bond.", "In r²SCAN the path passes a well of at least 0.38 eV, so it is more than one step, and only one of its tops was climbed.", "In r²SCAN throughout the step a carrier stays in the stack's own bands, or on atoms further from the site, so the reacting atoms have another charge than the cell's, and the energies have no correction.", "In HSE06 and HISS the start has an electron in the stack's own bands, or on atoms further from the site. Its energy then may depend on this thin cell, so no barrier or reaction energy uses it.", "In HSE06 and HISS the end has an electron in the stack's own bands, or on atoms further from the site. Its energy then may depend on this thin cell, so no barrier or reaction energy uses it."], "conventions": "The reaction energy is the end's less the start's. Each is this route's own local minimum, with the reactants or the products side by side, and their lowest form can lie well under it. Atoms keep their numbers in the clean stack, but for added ones and the site's own H, which follow those, and z runs across the layers. Each near atom is given in one periodic image, so a bond may cross the cell's edge. An IAO charge is an atom's charge in our DFT code's intrinsic atomic orbitals. This thin cell's gap is wider than the bulk's, so it can hold a carrier on atoms that it would leave in a thick layer.", "bonds_in_HSE06": {"broken": ["Si113–Si122", "Si122–H232"], "formed": ["Si113–H232"]}, "barrier_eV": {"r²SCAN": 2.92}, "reverse_barrier_eV": {"r²SCAN": 0.34}, "reaction_energy_eV": {"r²SCAN": 2.58}, "eV over the neutral passivated site alone and an electron at the conduction edge of Si": {"top": {"HSE06": 3.47, "HISS": 3.82}}, "paths": {"HSE06": {"distance_along_it_angstrom": [0.0, 1.6, 3.35, 4.91, 6.3, 8.09, 10.36], "uncorrected_energy_eV": [0.0, 2.11, 2.25, 2.41, 2.5, 3.03, 2.5], "lengths_angstrom": {"Si113–Si122": [2.33, 2.23, 2.28, 2.31, 2.33, 2.53, 3.21], "Si113–H232": [3.06, 1.79, 1.51, 1.51, 1.53, 1.63, 1.52], "Si118–H232": [3.65, 2.87, 2.98, 2.87, 2.59, 2.32, 2.71], "Si122–H232": [1.47, 1.8, 3.05, 2.83, 2.88, 3.29, 4.64]}}, "r²SCAN": {"distance_along_it_angstrom": [0.0, 1.65, 3.3, 4.55, 5.78, 7.5, 9.56], "uncorrected_energy_eV": [0.0, 2.04, 2.23, 2.84, 2.46, 2.92, 2.58], "lengths_angstrom": {"Si113–Si122": [2.33, 2.24, 2.28, 2.24, 2.33, 2.51, 3.06], "Si113–H232": [3.06, 1.8, 1.51, 1.51, 1.54, 1.63, 1.52], "Si118–H232": [3.63, 2.87, 2.95, 2.92, 2.57, 2.32, 2.68], "Si122–H232": [1.48, 1.76, 3.0, 2.92, 2.87, 3.25, 4.49]}}}, "hydrogen's_vibrations_in_r²SCAN": {"moving_atoms_with_all_others_held": ["H232"], "harmonic_modes_per_cm": {"start": [759, 841, 2212], "top": [424, 611, 1353], "end": [729, 757, 1913]}, "note": "The top's unstable mode needs atoms that are held here, so it isn't among these, and the top's zero-point term keeps a mode too many.", "zero_point_energy_to_add_eV": {"barrier": {"H": -0.088, "D": -0.062}, "reverse_barrier": {"H": -0.063, "D": -0.044}, "reaction_energy": {"H": -0.026, "D": -0.018}}}, "rates": {"about": "Estimates as (kT/h) exp(−barrier/kT), with any zero-point term above, and with no entropy or tunnelling. They are for atoms that already lie as at that end, so the supply of a reactant isn't in them. A barrier under 0.15 eV has none, nor has a path with no top between its ends, or an end that is held or that lies over a dip. The isotope ratio is from the harmonic partition functions of the modes above. An error of 0.1 eV is a factor of 18 at 125 °C, and of 6 at 400 °C.", "forward at 125 °C": {"log10_per_second": {"r²SCAN": -22.9}, "rate_over_that_with_D_for_every_moving_H": 1.8}, "forward at 400 °C": {"log10_per_second": {"r²SCAN": -8.1}, "rate_over_that_with_D_for_every_moving_H": 1.3}, "reverse at 125 °C": {"log10_per_second": {"r²SCAN": 9.4}, "rate_over_that_with_D_for_every_moving_H": 1.5}, "reverse at 400 °C": {"log10_per_second": {"r²SCAN": 11.1}, "rate_over_that_with_D_for_every_moving_H": 1.2}}, "electrons_in_HSE06": {"gap of Si, eV": 1.13, "start": {"iao_charges": {"H232": -0.16, "Si122": 1.19, "Si113": -0.23, "Si118": 0.53}, "hirshfeld_spins": {"Si66": 0.02, "Si55": 0.01, "Si65": 0.01, "Si68": 0.01}}, "top": {"iao_charges": {"H232": -0.05, "Si122": 0.72, "Si113": -0.1, "Si118": 0.54}, "hirshfeld_spins": {"Si117": 0.07, "Si113": 0.06, "H232": 0.05, "Si118": 0.04}, "localised orbitals over the valence edge of Si": [{"eV": 0.42, "spin": "up", "filling": 1.0, "largest_shares": {"Si122": 0.36, "Si113": 0.15, "Si105": 0.07}}, {"eV": 0.5, "spin": "down", "filling": 1.0, "largest_shares": {"Si122": 0.37, "Si113": 0.15, "Si105": 0.07}}]}, "end": {"iao_charges": {"H232": -0.11, "Si122": 0.92, "Si113": -0.06, "Si118": 0.54}, "hirshfeld_spins": {"Si66": 0.02, "Si49": 0.01, "Si55": 0.01, "Si68": 0.01}}}, "ends_in_HSE06": {"start": [{"atom": "H232", "bonds_angstrom": {"Si122": 1.475}}, {"atom": "Si122", "bonds_angstrom": {"H232": 1.475, "O228": 1.621, "O189": 1.63, "Si113": 2.332}, "bond_angles_degrees": [104.7, 106.7, 106.8, 111.2, 112.2, 114.6]}, {"atom": "Si113", "bonds_angstrom": {"Si122": 2.332, "Si117": 2.35, "Si118": 2.367, "Si105": 2.385}, "bond_angles_degrees": [98.5, 99.8, 104.8, 108.8, 117.7, 128.2]}, {"atom": "Si118", "bonds_angstrom": {"O193": 1.658, "Si107": 2.325, "Si109": 2.343, "Si113": 2.367}, "bond_angles_degrees": [103.5, 107.3, 109.5, 110.3, 112.8, 113.4]}], "end": [{"atom": "H232", "bonds_angstrom": {"Si113": 1.517}}, {"atom": "Si122", "bonds_angstrom": {"O228": 1.642, "O189": 1.645}, "bond_angles_degrees": [104.9]}, {"atom": "Si113", "bonds_angstrom": {"H232": 1.517, "Si117": 2.347, "Si118": 2.354, "Si105": 2.369}, "bond_angles_degrees": [84.9, 85.3, 86.2, 112.7, 117.9, 127.6]}, {"atom": "Si118", "bonds_angstrom": {"O193": 1.645, "Si109": 2.322, "Si107": 2.337, "Si113": 2.354}, "bond_angles_degrees": [91.7, 105.9, 114.2, 114.3, 115.0, 115.6]}]}, "near_atoms_in_HSE06_angstrom": {"start": {"H232": [0.75, 0.25, 3.06], "Si113": [1.57, 0.29, 0.11], "Si117": [0.4, -1.74, -0.09], "Si118": [0.31, 2.3, 0.07], "O205": [-0.5, -2.16, 1.24], "Si106": [-1.03, -1.61, -1.9], "O193": [-0.56, 2.43, 1.47], "Si108": [-2.4, 0.32, -1.68], "Si107": [-1.02, 2.24, -1.83], "Si122": [2.07, 0.24, 2.39], "Si105": [3.09, 0.3, -1.73], "Si95": [1.76, 0.3, -3.69], "Si90": [0.4, -1.61, -3.76], "O189": [2.84, -1.1, 2.89], "O228": [2.83, 1.59, 2.85], "Si155": [-1.68, 3.16, 2.37], "Si94": [0.4, 2.22, -3.71], "O207": [-2.44, 2.01, 3.22], "Si109": [1.74, 4.15, 0.15], "O175": [-2.14, -0.48, 4.23], "Si157": [3.69, -2.35, 2.32], "O197": [2.64, 3.95, 1.52], "O170": [-2.69, 4.02, 1.46], "Si154": [3.54, 2.99, 2.46], "O202": [0.06, -1.54, 4.94], "O226": [4.9, -1.78, 1.44], "Si130": [-1.03, -0.43, 5.42], "O163": [-0.7, 1.16, 5.59]}, "top, those over 0.1 Å from the start": {"H232": [0.0, 0.0, 0.0], "Si113": [1.59, 0.27, 0.25], "Si122": [1.76, 0.2, 2.77], "Si105": [2.99, 0.26, -1.75], "O189": [2.79, -1.11, 2.98]}, "end, those over 0.1 Å from the start": {"H232": [0.48, 0.34, -1.63], "Si113": [1.31, 0.33, -0.36], "Si118": [0.31, 2.41, 0.12], "Si122": [1.79, 0.25, 2.82], "Si105": [3.18, 0.31, -1.81], "O189": [2.81, -1.04, 2.79], "O228": [2.77, 1.56, 2.63]}}, "run_times": ["r²SCAN relaxation in our DFT code (231 atoms): 48 s on 16 vCPUs (AMD EPYC).", "r²SCAN single point with a search for lower states in our DFT code, 4 runs (231 atoms): 91 to 219 s each on 16 vCPUs (AMD EPYC, Intel Xeon).", "sketches of the reaction's routes from a model of springs: 3 s on 2 vCPUs (AMD EPYC).", "searches for saddles and their ends with a learned potential, and not DFT (231 atoms): 54 s on one shared H100.", "r²SCAN single point in our DFT code, 3 runs (231 atoms): 172 to 213 s each on 16 vCPUs (Intel Xeon).", "r²SCAN relaxation of a reaction's end in our DFT code, 2 runs (231 atoms): 169 to 174 s each on 16 vCPUs (AMD EPYC).", "search of the reaction's routes with the learned potential PET-MAD (231 atoms): 702 s on 16 vCPUs (Intel Xeon).", "r²SCAN elastic band in our DFT code (231 atoms): 5,131 s on 16 vCPUs (Intel Xeon 6975P-C).", "HSE06 single point with a search for lower states in our DFT code, 2 runs (231 atoms): 644 to 1,344 s each on 32 vCPUs (AMD EPYC, Intel Xeon).", "HSE06 relaxation in our DFT code (231 atoms): 241 s on 16 vCPUs (AMD EPYC).", "HSE06 single point with a search for lower states in our DFT code, 4 runs (231 atoms): 33 to 36 s each on one H100.", "HSE06 relaxation of a reaction's end in our DFT code, 2 runs (231 atoms): 741 to 2,219 s each on 16 vCPUs (Intel Xeon, Intel Xeon 6975P-C).", "HSE06 elastic band in our DFT code (231 atoms): 10,393 s on 32 vCPUs (AMD EPYC).", "HISS single point with a search for lower states in our DFT code, 4 runs (231 atoms): 43 to 59 s each on one H100.", "r²SCAN displacements of hydrogen in our DFT code, 3 runs (231 atoms): 242 to 417 s each on 16 vCPUs (AMD EPYC, Intel Xeon)."]}